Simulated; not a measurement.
{"formula": "Sr3Co2RuO9", "space_group": "P1", "property": "Mössbauer parameters", "of": {"nucleus": "99Ru"}, "method": {"name": "r²SCAN", "program": "dft", "known_error": "In our tests its isomer shifts missed 11 measured ones by 0.06 mm/s on average, of a range of 1.9."}, "notes": ["The parameters are for atoms at rest. Velocities are for the γ ray of 89.4 keV. They are calculated without the U, on the structure and in the magnetic order that r²SCAN+U gave. The coupling is eQVzz, for the excited level's tabulated quadrupole moment Q of +231 mb (Stone, IAEA, INDC(NDS)-0833, 2021).", "The hyperfine field rests on the calculated magnetic order, leaves out its orbital and dipolar parts, which can be as large, and isn't given as a value. In our tests on two oxides, with parallel spins, it was 0.9 and 2.9 times the measured one.", "The isomer shift is against Ru metal, from the density at the nucleus by a straight line that is fitted to the measured shifts of 11 sites. Four of those are complex ions, which we calculated in salts of our own choice. We haven't compared this nucleus's calculated couplings with measured ones.", "The gradients are those of the magnetic state, whose order, uneven filling of the orbitals or slight distortion can give a site a gradient or an asymmetry that the structure's symmetry forbids.", "The gradient at Ru depends on how its open d shell is filled, which spin–orbit coupling, left out here, can change. In our tests on four salts of Fe with nearly degenerate d orbitals, the splittings were mostly 1.6 to 3 times too large.", "The remaining notes are on the crystal's structure and ground state.", "r²SCAN+U can choose the wrong magnetic order, or give one to a crystal that really has none.", "With a U, an order of the d orbitals can distort a crystal far more than it really does."], "caution": "The crystal's structure or ground state is in some doubt; see the notes after the results.", "values": {"sites": {"Ru": {"isomer_shift_mm_per_s": 0.23, "quadrupole_coupling_mm_per_s": -0.31, "Vzz_1e21_V_per_m2": -3.98, "asymmetry": 0.47, "Vzz_axis": "towards a neighbouring O", "contact_hyperfine_field_T": null}}}, "structure": {"cell": {"a": 5.495, "b": 5.537, "c": 6.772, "alpha": 89.12, "beta": 89.86, "gamma": 60.43}, "sites": [["Sr", "1a", 0, 0, 0], ["Sr", "1a", 0.3305, 0.3374, 0.6528], ["Sr", "1a", 0.663, 0.6672, 0.3269], ["Co", "1a", 0.3326, 0.3336, 0.1755], ["Co", "1a", 0.9978, 0.0001, 0.4798], ["Ru", "1a", 0.669, 0.6702, 0.8269], ["O", "1a", 0.0054, 0.4955, 0.9828], ["O", "1a", 0.1405, 0.1714, 0.3241], ["O", "1a", 0.1518, 0.6654, 0.3253], ["O", "1a", 0.3468, 0.8389, 0.6606], ["O", "1a", 0.5051, 0.9897, 0.9883], ["O", "1a", 0.5071, 0.505, 0.9888], ["O", "1a", 0.6491, 0.1584, 0.3239], ["O", "1a", 0.8232, 0.3566, 0.6593], ["O", "1a", 0.8388, 0.8448, 0.6704]], "relaxed_in": "r²SCAN+U (U = 2.3 eV on Co)", "starting_structure": "a calculated one from the Alexandria database"}, "ground_state": {"method": "r²SCAN+U", "program": "dft", "energy_above_hull_meV_per_atom": 26, "magnetic_order": "ferrimagnetic", "kind_of_order_is_decided_in_this_method": false}, "notes_on_the_results": {"notes": ["At Ru the calculation gives a contact hyperfine field of −38.3 T, counted as positive along the crystal's net spin moment.", "By Löwdin's projections, Ru's d orbitals hold 5.95 electrons, and dxy + dx²−y² − (dxz + dyz)/2 − dz² is −0.11, with z along the axis of Vzz. These counts move charge from anions to cations, so they compare only between sites with like neighbours, and to about 0.03 electron. A positive imbalance makes Vzz more positive, but uneven p orbitals, which aren't counted, often outweigh it.", "The remaining notes are on the crystal's structure and ground state.", "The crystal's structure is within 0.1 Å of space group C2.", "The crystal's relaxation began in space group P-3m1 with 15 atoms in the primitive cell, and didn't keep that symmetry.", "The magnetic order is undecided, since the lowest states are too close to rank with confidence.", "The electrons with a U may settle in several states, and this is the lowest that a search found in this cell.", "The ground state's Fermi level lies about 0.2 eV below a gap of about 0.4 eV, with 1 hole between them for every 15 atoms.", "The crystal comes out as a metal with its U, which suits insulators: a U favours moments, and an order of charges or orbitals that would open a gap can be missed.", "The ground state leaves out spin–orbit coupling, which is strong on Ru, and can change or remove the moments, and with them the order and any gap."]}, "run_times": {"this_property": ["r²SCAN single point, 3 runs (15 atoms, spin-polarised): from 34 s (60 k-points) to 4.3 min (540 k-points) on 16 vCPUs (AMD EPYC), summing to 8.3 min.", "r²SCAN single point with electric field gradients, 2 runs (15 atoms, spin-polarised): 3.4 min (540 k-points) and 3.7 min (1,152 k-points) on 16 vCPUs (AMD EPYC).", "Together these used 4.1 vCPU-hours."]}}